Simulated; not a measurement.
{"property": "capture of carriers at a defect's level", "host": "β-Ga₂O₃", "formula": "Ga2O3", "space_group": "C2/m", "defect": "Be on a site of Ga next to Zn on a site of Ga", "symbol": "Be_Ga–Zn_Ga", "level": "(+1/0)", "lies_on": "site 1 of Ga's 2 kinds (4 O at a mean 1.84 Å in the crystal) and site 2 of Ga's 2 kinds (6 O at a mean 2.00 Å in the crystal)", "series": ["Capture at the levels of Be_Ga–Zn_Ga in β-Ga₂O₃", "Capture at the (+1/0) level of Be_Ga in β-Ga₂O₃, alone and with a neighbouring defect", "Capture at the (+1/0) level of Zn_Ga in β-Ga₂O₃, alone and with a neighbouring defect"], "method": "Every value is calculated by DFT, and not measured, in our plane-wave PAW DFT code. Each is under its method's name: the screened hybrid HSE06; DD-r²SCAN, which is r²SCAN with a share of 1/ε∞ = 0.265 of unscreened exact exchange; the middle-range hybrid HISS; or plain r²SCAN, whose gap is too narrow. The cell has 170 sites, on r²SCAN's lattice, with one mean-value k-point and smooth cutoffs centred on 510 eV (HSE06 and HISS) and 540 eV (DD-r²SCAN and r²SCAN). Each charge's start came from a search of many sites, shapes and spins in r²SCAN and HSE06, on an earlier build. HSE06 relaxed those starts. To find two states that a downhill path joins, one charge's structure is then given the other charge and relaxed. Each method relaxed both states at those spins, and followed each along the line through the minima, with closed shells kept unpolarised. Lower electronic states were searched for at both minima's structures, and not at the other points. The points take a looser SCF tolerance than the default, which moved a test's energy by under 0.2 meV. Where the carrier leaves its orbital on the defect, the difference of the two curves is extended as a straight line. Levels have Kumagai and Oba's correction (Phys. Rev. B 89, 195205), and count from that method's own band edges. The ions beyond the cell are added, as a second vibration that a point charge displaces, to the relaxation energies, Huang–Rhys factors, light, barriers and cross-sections. Cross-sections follow Alkauskas, Yan and Van de Walle (Phys. Rev. B 90, 075202), on each method's anharmonic curves. All take HSE06's electron–phonon coupling with the bands within 26 meV of the edge, uncorrected for the cell's charge, and a point charge's Sommerfeld factor at HSE06's harmonic mean mass. That analysis is by our own code. There is no spin–orbit coupling, dispersion term, vibrational entropy or narrowing of the gap by vibrations.", "lab_check": {"result": "This kind missed most of the marks that were set before it was compared with measurements. Only its levels passed. The figures are HSE06's, mostly for Si, Ge and GaN, and no gate oxide or silicon nitride was checked.", "levels": "Passed in HSE06 and DD-r²SCAN, and missed in the other two. 55 of 57 were found, and missed by 0.13 eV on average (10% of the gap), and by up to 0.67. DD-r²SCAN's missed by 0.13, HISS's by 0.18 and r²SCAN's by 0.28. Differences within a host missed by 0.14 eV, which is 90% of their mean size, though those over 0.2 eV had the right sign in 93% of pairs. The only three in oxides (Ga₂O₃ and ZnO) were all about 0.4 eV too shallow (34 to 71% of their depth). HSE06's gaps of GaN and AlN are 8% too narrow, and the other hybrids' 5 to 16% too wide. Oxides' gaps may be further off.", "relaxation_energies": "Missed. 20 were too large by 0.17 eV on average (53% of the measured mean), as an offset and not a factor, and the other hybrids' were larger still. In GaN about 0.07 eV of that comes from how the measured ones are defined. Changes within a host were good to 28%, and those over 0.1 eV had the right sign in 96% of pairs. Ten phonon energies were 37% too low, largely as they leave out the ions beyond the cell.", "light": "Missed. All 16 energies were too low, by 0.45 eV on average (17%; DD-r²SCAN's missed by 12% and HISS's by 11%) and by up to 1.3 in ZnO, though changes over 0.2 eV within a host all had the right sign. Ten widths in GaN were within 11% on average, but their order was unreliable.", "cross_sections": "Missed badly. 30 of 44 got a value. The 16 that release under three times their relaxation energy were off by a median factor of 10, and by up to 10⁵. The other 14 were off by a median factor of about 6,000, and by up to 10¹⁰ or more, nearly all too low, as were all 7 at attractive centres.", "barriers": "Missed. The cross-sections' own had a value for only 11, which missed by 0.02 eV on average, or as much as their size. Of the 16 classical barriers on the curves, 8 were under 0.1 eV, and the rest were 0.12 to 2.3 eV. So a high barrier or a small cross-section here doesn't show that the real capture is slow."}, "known_error": "A random sample, of 69 levels of 25 defects, was repeated in HSE06 in a cell about twice as large, at one k-point. In gaps over 2 eV the levels moved by 0.3% of the gap on average, the relaxation energies by 1.5% of their mean and the barriers by 5% of theirs. In narrower gaps those were 1.3%, 7% and 27%, the last mostly in a few cases. Cross-sections typically moved under twofold, but at worst by over 10⁵ (in Ge). By the later, fuller set of those repeats, about one in nine distances between the minima, and one in seven Huang–Rhys factors, moved by 10% or more. Searching 26 crossings in all coordinates changed their barriers by about 20% of their mean, and lowered 5 by over 0.1 eV. In a small cell, VASP's HSE06 repeated 172 sums of the two relaxation energies to 0.3% of their mean in the wider gaps, and to 0.5% in the narrower. In one more it ended in another electronic state, and was 55% higher. A barrier that rests on an extended curve is rough. Searching 61 defects again, with three times the random moves, found a lower state at 7 of their 183 stable charges (4%).", "definitions": "Q is the mass-weighted distance along the straight line from the higher charge's minimum (x = 0) to the lower's (x = 1). A charge's relaxation energy is its energy at the other's structure above its own minimum. Its phonon energy is from the cell's curvature along Q about that minimum, and its Huang–Rhys factor counts the phonons in its relaxation. A barrier on the curves is the least classical energy at which the two states meet, with the carrier at its band's edge. Tunnelling or a crossing off the line can make a real activation energy far lower, and a repulsive centre's field adds to it. Marcus's is (released − λ)²/4λ, for the mean relaxation energy λ, where the two are within twofold. A capture is inverted if it releases more than the final charge's relaxation energy. Light's energies are vertical ones, between the level and that band's edge. They're given where they lie in the gap and both charges keep the carrier on the defect, and don't show that it glows. A width is at half height, for a Gaussian. It takes one vibration along the line for all those in the cell, and so is narrower than they would give wherever soft and stiff ones both take part. A cross-section is for direct capture by many phonons alone, into one final structure, and is the coefficient over √(3kT/m), with the density-of-states mass. It leaves out capture through excited or hydrogen-like states, other vibrations, Auger capture and light, so a real one can be far larger. The carrier is taken to be in its band, though many oxides trap holes by themselves. A host's atom between the sites, with an empty site beside it, has sometimes just swung aside by about 1 Å, with its bonds whole. A small v is a vacancy.", "notes_with_values_in_HSE06_unless_they_name_another_method": ["In this host HSE06 traps a hole with no defect, about 0.24 eV from its band's edge. So a defect binds one only by as much as its level is deeper than that.", "Some of these results are doubtful; see the notes after them."], "band_gap_eV": {"HSE06": 4.21, "DD-r²SCAN": 5.54, "HISS": 5.39, "r²SCAN": 3.02}, "level_above_valence_band_eV": {"HSE06": 0.55, "DD-r²SCAN": 1.36, "HISS": 1.19, "r²SCAN": 0.02}, "distance_between_the_minima_u½Å": {"HSE06": 2.8, "DD-r²SCAN": 2.97, "HISS": 3.06, "r²SCAN": 1.12}, "longest_move_of_an_atom_Å": {"HSE06": 0.2, "DD-r²SCAN": 0.21, "HISS": 0.21, "r²SCAN": 0.06}, "part_of_each_relaxation_energy_from_ions_beyond_the_cell_eV": 0.3, "states": [{"charge": 1, "net_spin_μB": 1, "structure_in_HSE06": "One Be lies 0.37 Å from a 4-fold site of Ga, with 4 O at 1.58 to 1.65 Å. One Zn lies on a 6-fold site of Ga, with 5 O at 1.93 to 2.16 Å. Those two atoms are 3.75 Å apart. Of the host's other atoms, these have drawn together: O–O from 2.95 to 1.49 Å. Of the host's other atoms, these have drawn apart: O–Ga from 1.94 to 2.59 Å.", "relaxation_is_a_rough_one_from_an_extended_curve_in": "HSE06 and r²SCAN", "relaxation_energy_eV": {"HSE06": 0.91, "DD-r²SCAN": 1.2, "HISS": 1.31, "r²SCAN": 0.43}, "phonon_energy_meV": {"HSE06": 28, "DD-r²SCAN": 30, "HISS": 30, "r²SCAN": 27}, "Huang_Rhys_factor": {"HSE06": 25.0, "DD-r²SCAN": 34.0, "HISS": 37.0, "r²SCAN": 8.5}}, {"charge": 0, "net_spin_μB": 0, "structure_in_HSE06": "One Be lies 0.37 Å from a 4-fold site of Ga, with 4 O at 1.57 to 1.66 Å. One Zn lies on a 6-fold site of Ga, with 5 O at 1.95 to 2.13 Å. Those two atoms are 3.65 Å apart. Of the host's other atoms, these have drawn together: O–O from 2.95 to 1.48 Å. Of the host's other atoms, these have drawn apart: O–Ga from 1.94 to 2.60 Å.", "relaxation_energy_eV": {"HSE06": 1.32, "DD-r²SCAN": 1.47, "HISS": 1.54, "r²SCAN": 0.53}, "phonon_energy_meV": {"HSE06": 35, "DD-r²SCAN": 36, "HISS": 36, "r²SCAN": 39}, "Huang_Rhys_factor": {"HSE06": 33.0, "DD-r²SCAN": 37.0, "HISS": 38.0, "r²SCAN": 9.5}}], "electron_capture": {"reaction": "Be_Ga–Zn_Ga(+1) + e⁻ → Be_Ga–Zn_Ga(0)", "centre": "attractive", "energy_released_eV": {"HSE06": 3.65, "DD-r²SCAN": 4.18, "HISS": 4.2, "r²SCAN": 3.01}, "barrier_rests_on_an_extended_curve_in": "r²SCAN", "Marcus's_barrier_eV": {"HSE06": 1.44, "DD-r²SCAN": 1.53, "HISS": 1.35, "r²SCAN": "over 2.5"}, "emitted_light_eV": {"HSE06": 2.33, "DD-r²SCAN": 2.72, "HISS": 2.66, "r²SCAN": 2.48}, "its_width_at_0_K_eV": {"HSE06": 0.57, "DD-r²SCAN": 0.58, "HISS": 0.59, "r²SCAN": 0.45}, "absorbed_light_that_frees_the_carrier_eV": {"DD-r²SCAN": 5.38}, "doubts_on_the_cross_section": "The coupling along the line is very weak, as it is where symmetry forbids it, so other vibrations, or a band just past the edge, may carry the capture. An attractive centre often captures much faster through its hydrogen-like states.", "direct_multiphonon_cross_section_at_300_K_cm²": {"HSE06": "under 1e-24", "DD-r²SCAN": "under 1e-24", "HISS": "under 1e-24", "r²SCAN": "under 1e-24"}, "in_HSE06": {"coupling_eV_per_u½Å": 0.0014, "coupling_taken_at": "Be_Ga–Zn_Ga(+1)", "Sommerfeld_factor_at_300_K": 7.7}}, "hole_capture": {"reaction": "Be_Ga–Zn_Ga(0) + h⁺ → Be_Ga–Zn_Ga(+1)", "centre": "neutral", "energy_released_eV": {"HSE06": 0.55, "DD-r²SCAN": 1.36, "HISS": 1.19, "r²SCAN": 0.02}, "barrier_rests_on_an_extended_curve_in": "HSE06, DD-r²SCAN, HISS and r²SCAN", "barrier_on_the_curves_eV": {"HSE06": 0.05, "DD-r²SCAN": 0.0, "HISS": 0.01}, "Marcus's_barrier_eV": {"HSE06": 0.07, "DD-r²SCAN": 0.0, "HISS": 0.01, "r²SCAN": 0.11}, "emitted_light_eV": {"DD-r²SCAN": 0.16}, "absorbed_light_that_frees_the_carrier_eV": {"HSE06": 1.88, "DD-r²SCAN": 2.82, "HISS": 2.73, "r²SCAN": 0.54}, "doubts_on_the_cross_section": "A value over 1.1e-14 cm² passes what s-wave scattering allows at 300 K, so it only shows that the capture is very fast.", "direct_multiphonon_cross_section_at_300_K_cm²": {"HSE06": 5e-15, "DD-r²SCAN": 2.2e-14, "HISS": 1.8e-14, "r²SCAN": 9.4e-17}, "its_range_among_the_hybrids_in_decades": 0.6, "in_HSE06": {"coupling_eV_per_u½Å": 0.025, "coupling_taken_at": "Be_Ga–Zn_Ga(+1)", "Sommerfeld_factor_at_300_K": 1.0, "coefficient_at_300_K_cm³_per_s": 3e-08, "cross_section_cm²": {"150 K": 5.6e-15, "450 K": 4.9e-15}, "its_activation_energy_near_300_K_eV": 0.0}}, "agreement_between_methods": {"the_level_lies": {"in the gap's lower half": "HSE06, DD-r²SCAN, HISS and r²SCAN"}, "the_lower_barrier_on_the_curves_is": {"the hole's": "HSE06, DD-r²SCAN, HISS and r²SCAN"}, "the_electron's_capture_is": {"inverted": "HSE06, DD-r²SCAN, HISS and r²SCAN"}, "the_hole's_capture_is": {"not inverted": "HSE06, HISS and r²SCAN", "inverted": "DD-r²SCAN"}, "range_of_λ_among_the_hybrids_as_percent_of_its_mean": 24}, "atoms_in_HSE06": {"orbital_that_takes_the_carrier": "By Löwdin's projections at x = 0.5 and one k-point, which can make like atoms differ, it has 68% on O9 (mostly p) and 6% on O5 (mostly p), and 2% on the half of the atoms that is furthest from the defect.", "bonds_and_near_distances_that_change_most_Å_from_+1_to_0": ["Ga2–O9 2.105 → 1.909", "O9–Zn1 2.159 → 2.003", "Ga2–O11 1.977 → 2.102", "Ga1–O9 1.928 → 1.813", "O6–Zn1 2.031 → 2.129", "O10–Ga3 2.131 → 2.063"], "columns": "atom | place at x = 0, in Å from the defect's middle | move to x = 1, in Å | moments at x = 0 and 1, in μB | Bader charges likewise", "nearest_atoms": ["Be1 | -0.03 0.70 1.74 | 0.00 -0.02 -0.01 | 0.00 0.00 | 1.75 1.75", "Zn1 | 0.03 -0.70 -1.74 | -0.03 -0.07 0.12 | 0.01 0.00 | 1.39 1.39", "O2 | 0.95 -0.54 1.77 | -0.02 -0.02 -0.01 | 0.01 0.00 | -1.44 -1.46", "O3 | -0.09 1.41 0.25 | 0.00 0.00 0.00 | 0.00 0.00 | -0.76 -0.76", "O4 | 0.65 2.14 1.31 | 0.00 -0.01 0.00 | 0.00 0.00 | -0.82 -0.82", "O5 | 1.85 -0.66 -1.09 | 0.04 0.02 -0.05 | 0.03 0.00 | -1.31 -1.32", "O6 | 0.10 0.97 -2.89 | 0.00 -0.02 0.03 | 0.00 0.00 | -1.33 -1.33", "O7 | 0.10 -2.31 -2.98 | -0.01 0.01 -0.02 | 0.00 0.00 | -1.34 -1.34", "O8 | -1.95 -0.64 -2.19 | -0.03 0.01 -0.03 | 0.00 0.00 | -1.34 -1.34", "O9 | -0.38 -2.23 -0.27 | -0.07 -0.01 -0.06 | 0.82 0.00 | -0.78 -1.33", "Ga1 | 0.11 -2.12 1.59 | -0.06 -0.01 -0.19 | 0.01 0.00 | 1.98 1.97", "Ga2 | -0.04 -3.80 -1.63 | -0.03 0.10 0.12 | 0.01 0.00 | 2.05 2.05", "O10 | -1.95 -3.69 -2.18 | -0.02 -0.03 -0.03 | 0.01 0.00 | -1.34 -1.35", "O11 | 0.09 -5.26 -2.96 | 0.00 0.01 0.03 | 0.00 0.00 | -1.35 -1.34", "O12 | -2.81 -3.67 0.86 | -0.06 -0.03 0.01 | 0.02 0.00 | -1.33 -1.34", "Ga3 | -1.81 -5.24 -3.63 | 0.01 0.02 0.02 | 0.00 0.00 | 2.05 2.05"]}, "curves_in_HSE06": {"columns": "x | Q in u½Å | the cell's energy in eV above its own minimum, of Be_Ga–Zn_Ga(+1) | of Be_Ga–Zn_Ga(0). Brackets mark a point that the curve leaves out, as one charge's electrons are changing their state there or before it, and a dash one that wasn't obtained.", "points": ["-1.85 | -5.19 | 2.601 | 6.852", "-1.35 | -3.80 | 1.397 | 4.912", "-0.88 | -2.48 | 0.599 | 3.301", "-0.44 | -1.23 | 0.147 | 2.020", "0.00 | 0.00 | 0.000 | 1.028", "0.25 | 0.70 | 0.046 | 0.596", "0.50 | 1.40 | 0.176 | 0.273", "0.75 | 2.10 | 0.356 | 0.071", "1.00 | 2.80 | (0.527) | 0.000", "1.35 | 3.80 | (0.752) | 0.155", "1.69 | 4.74 | – | 0.618", "2.02 | 5.67 | – | 1.420", "2.36 | 6.60 | – | 2.623"]}, "host_crystal": {"primitive_cell_Å": ["0.0000 3.0398 0.0000", "-1.3888 0.0000 5.6410", "6.1283 -1.5199 0.0022"], "supercell_matrix": [[-2, -2, -1], [-4, 1, 0], [1, -1, -2]], "nearest_image_Å": 12.6, "means_over_directions_in_r²SCAN": {"optical_permittivity": 3.78, "static_permittivity": 11.0, "mean_longitudinal_optical_phonon_meV": 80}, "masses_of_one_band_and_valley_in_HSE06": {"electron": {"density_of_states": 0.27, "harmonic_mean": 0.27}, "hole": {"density_of_states": 3.7, "harmonic_mean": 3.6}}}, "notes_on_the_results": {"notes_with_values_in_HSE06_unless_they_name_another_method": ["The search for starts, in HSE06 or r²SCAN, met a state well under its own lowest Be_Ga–Zn_Ga(+1), at this charge or another, in which the host had rearranged further or another defect had formed. That state wasn't taken as a start.", "In r²SCAN the search's lowest Be_Ga–Zn_Ga(0) had a net spin of 2 μB, but that method's values here are at HSE06's spin.", "In DD-r²SCAN and HISS the carrier changes its orbital on the defect between the minima. The curves keep to one orbital, so barriers beyond that change are less sure."]}, "run_times": ["HSE06 relaxation and search for lower electronic states in our DFT code, 3 runs (170 atoms): 21 to 32 s each on one H100.", "HSE06 in our DFT code: both charges' relaxations, the points of both curves, and the searches for lower electronic states (170 atoms): 212 s on one H100.", "HSE06 relaxation of the perfect supercell, and band edges in the primitive cell, in our DFT code (170 atoms): 19 s on one H200.", "HSE06 electron–phonon couplings with the band edges in our DFT code (170 atoms): 191 s on one H100.", "DD-r²SCAN in our DFT code: both charges' relaxations, the points of both curves, and the searches for lower electronic states (170 atoms): 318 s on one H100.", "DD-r²SCAN relaxation of the perfect supercell, and band edges in the primitive cell, in our DFT code (170 atoms): 17 s on one H200.", "HISS in our DFT code: both charges' relaxations, the points of both curves, and the searches for lower electronic states (170 atoms): 300 s on one H100.", "HISS relaxation of the perfect supercell, and band edges in the primitive cell, in our DFT code (170 atoms): 51 s on one H200.", "r²SCAN in our DFT code: both charges' relaxations, the points of both curves, and the searches for lower electronic states (170 atoms): 1,177 s on 32 vCPUs (AMD EPYC 9755).", "r²SCAN relaxation of the perfect supercell, and band edges in the primitive cell, in our DFT code (170 atoms): 20 s on 32 vCPUs (AMD EPYC)."]}